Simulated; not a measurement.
{"formula": "PrHg", "space_group": "Pm-3m", "property": "magnetic ground state among collinear orders", "method": {"name": "r²SCAN", "program": "our DFT code", "known_error": "On metals with no moment on V to Ni or in an f shell in our tests, it told rightly whether a magnet has a net moment or is an antiferromagnet in 4 of 7, gave moments to 7 of 18 that have no magnetic order, and made weak magnets' moments several times too large. Its competing phases and elements may have used one too. Put on one zero, their energies agreed within 0.13 meV per atom in nine of ten, but about one magnetic run in fifty ended in another state."}, "notes": ["The moments are spins alone, and a site's is that within a sphere whose radius is about 0.4 of its atom's shortest bond.", "The values with spin–orbit coupling rest on a further run, with no atom moved and the spins started along c. All the others leave it out. That run, and the one without it on the same k-points, are VASP's in r²SCAN, since our DFT code can't add it with our PAW files that hold 4f electrons in the core. VASP's hold them there too.", "The polarisation is averaged over about 0.1 eV.", "Pr is calculated as trivalent, with its 4f electrons held in the core, so their moment and levels are left out. Its PAW file is pslibrary's, regenerated with an added f projector that was set by agreement with VASP.", "The ground state's values with spin–orbit coupling are our DFT code's without it, plus the changes that VASP finds in r²SCAN, since our DFT code can't add it with our PAW files that hold 4f electrons in the core.", "r²SCAN can give a metal moments that are too large, or that the real one lacks, and can choose the wrong order."], "caution": "Some of these results are doubtful; see the notes after them.", "values": {"magnetic_order_without_4f_moments": "ferromagnetic", "kind_of_order_is_decided_in_this_method": true, "net_moment_without_4f_moments_μB_per_formula_unit": 0.48, "magnetisation_without_4f_moments_T": 0.099, "site_moments_without_4f_moments_μB": {"Pr": 0.23}, "spin_polarisation_at_fermi_level_percent_without_4f_moments": 44, "with_spin_orbit": {"sizes_of_spin_moments_without_4f_moments_μB": {"Pr": 0.23}, "net_spin_moment_without_4f_moments_μB_per_formula_unit": 0.49}, "without_it_on_the_same_k_points": {"sizes_of_spin_moments_without_4f_moments_μB": {"Pr": 0.23}, "net_spin_moment_without_4f_moments_μB_per_formula_unit": 0.49}, "list_of_orders": [{"order": "parallel spins", "energy_meV_per_magnetic_atom": 0}, {"order": "spins opposed in 1/6 of the Pr–Pr pairs at 3.84 Å", "energy_meV_per_magnetic_atom": 9.5}, {"order": "no moments", "energy_meV_per_magnetic_atom": 29}]}, "structure": {"cell": {"a": 3.843}, "sites": [["Pr", "1a", 0, 0, 0], ["Hg", "1b", 0.5, 0.5, 0.5]], "relaxed_in": "r²SCAN", "starting_structure": "a measured one from the Crystallography Open Database"}, "ground_state": {"method": "r²SCAN", "program": "our DFT code", "energy_above_hull_meV_per_atom": 0}, "notes_on_the_results": {"notes": ["By their coarse meshes of k-points, the list's energies can be several meV off.", "Its only moments lie outside the 4f shells of Pr. The real crystal's order would be set by the 4f moments, which are left out.", "This is the lowest state found from six collinear starts. The list's distances and energies, per Pr, are from rougher runs with fewer k-points, on the structure relaxed from parallel spins. With the two compared states relaxed and with the full k-points, the best other state lies 8.8 meV per Pr higher. The best other state turns over less often than the simplest orders do, as with two layers up and two down. Against parallel spins, one of the simplest lies at +29 meV per Pr with the full k-points, and any that had only a rougher run may lie lower."]}}